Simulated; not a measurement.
{"formula": "Tl4Cu3F10", "space_group": "I4/mmm", "property": "altermagnetism and spin splitting", "method": {"name": "r²SCAN+U (U = 3 eV on Cu)", "program": "dft", "known_error": "Its classing of a given order agreed with a second analysis for all 137 antiferromagnets in our tests, so it is as sure as the calculated order and structure."}, "notes": ["These values belong to the calculated collinear order, which may well not be the real one, and another order would have others.", "The values leave out spin–orbit coupling.", "The remaining notes are on the crystal's structure and ground state.", "In our tests on five chlorides and bromides, the gap in r²SCAN with a U was up to 1.5 eV too narrow. We have tested no fluoride, whose gap may be several eV too narrow.", "r²SCAN+U can choose the wrong magnetic order, or give one to a crystal that really has none.", "Where Cu is beyond divalent, the gap and the moments can be false: r²SCAN with a U gave both to LaCuO₃, whose films are paramagnetic metals (Wang et al., arXiv:2504.07369, 2025)."], "caution": "Some of these results are doubtful; see the notes after them.", "values": {"is_altermagnet": false, "largest_spin_moment_within_a_sphere_μB": 0.82}, "structure": {"cell": {"a": 4.122, "c": 30.231}, "sites": [["Tl", "4e", 0, 0, 0.2982], ["Tl", "4e", 0, 0, 0.4285], ["Cu", "2a", 0, 0, 0], ["Cu", "4e", 0, 0, 0.136], ["F", "4c", 0, 0.5, 0], ["F", "4e", 0, 0, 0.0718], ["F", "4e", 0, 0, 0.1985], ["F", "8g", 0, 0.5, 0.137]], "relaxed_in": "r²SCAN+U (U = 3 eV on Cu)", "starting_structure": "a calculated one from the Alexandria database"}, "ground_state": {"method": "r²SCAN+U", "program": "dft", "energy_above_hull_meV_per_atom": 31, "magnetic_order": "antiferromagnetic", "kind_of_order_is_decided_in_this_method": false}, "notes_on_the_results": {"notes": ["In the calculated order, spins are opposed in all of the Cu1–Cu1 pairs at 4.12 Å and in all of the Cu2–Cu2 pairs at 4.12 Å. An element's sites are numbered as they come in the structure. The real crystal's pattern can be another.", "It isn't an altermagnet, since a translation takes one spin's atoms to the other's, which makes the two spins' bands the same at every k-point. It isn't ranked against other sorts of order, since a lower state was reached in which they weren't tried.", "The remaining notes are on the crystal's structure and ground state.", "Another structure of this formula, one from Alexandria in space group I4/mmm too, with much the same sites, lies 7 meV per atom below the crystal.", "The magnetic order is undecided, since a last start reached a state below the one that is given, and no other orders were tried there.", "Relaxed from bonds that are long and short in turn from ion to ion, which the starting structure's symmetry forbids, the crystal reaches a state with parallel spins that lies 155 meV per Cu below the state that is given, with a gap of about 2.0 eV. That shifts atoms by up to 0.22 Å, and the gain includes any tilts or other moves that come with it. So it would distort, and the values are the undistorted crystal's."]}}